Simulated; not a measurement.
{"formula": "Rb4NaTl3Br8", "space_group": "R-3m", "property": "electric field gradients and quadrupole couplings", "method": {"name": "r²SCAN+rVV10", "program": "dft", "known_error": "In our tests on 74 crystals, 83 quadrupole couplings of various elements lay typically 10% from the measured ones, and within 25% four times in five, though small ones can be far off."}, "notes": ["The gradients are for atoms at rest. Vzz is the tensor's principal value of largest size. A coupling is the size of eQVzz/h, for the isotope's tabulated quadrupole moment Q (Stone, IAEA, INDC(NDS)-0833, 2021). A site's number counts its element's sites in the structure's order.", "Spin–orbit coupling is left out, which can move the gradients at and beside Tl. In our tests it moved some heavy elements' by next to nothing, and Bi's in Bi₂Se₃ by over half.", "We haven't compared a gradient at Tl with measurement, so the known error doesn't cover it.", "The remaining notes are on the crystal's structure and ground state.", "Without spin–orbit coupling, the gap in r²SCAN+rVV10 of a halide of Tl or Pb is typically about 10% too narrow.", "With spin–orbit coupling a gap in r²SCAN+rVV10 is usually too narrow, so it needn't be nearer the real one than the gap without."], "caution": "Some of these results are doubtful; see the notes after them.", "structure": {"cell": {"a": 9.44, "c": 22.911}, "sites": [["Rb", "3a", 0, 0, 0], ["Rb", "9e", 0.5, 0, 0], ["Na", "3b", 0, 0, 0.5], ["Tl", "9d", 0.5, 0, 0.5], ["Br", "6c", 0, 0, 0.2478], ["Br", "18h", 0.1588, 0.8412, 0.5771]], "relaxed_in": "r²SCAN+rVV10", "starting_structure": "a calculated one from the Alexandria database"}, "values": {"sites": {"Rb1": {"Vzz_1e21_V_per_m2": -0.45, "asymmetry": 0.0, "isotope": "87Rb", "quadrupole_coupling_size_MHz": 1.46, "highest_NQR_line_MHz": 0.73}, "Rb2": {"Vzz_1e21_V_per_m2": -1.36, "asymmetry": 0.88, "isotope": "87Rb", "quadrupole_coupling_size_MHz": 4.38, "highest_NQR_line_MHz": 2.46}, "Na": {"Vzz_1e21_V_per_m2": 0.086, "asymmetry": 0.0, "isotope": "23Na", "quadrupole_coupling_size_MHz": 0.216, "highest_NQR_line_MHz": 0.108}, "Tl": {"Vzz_1e21_V_per_m2": 2.37, "asymmetry": 0.85}, "Br1": {"Vzz_1e21_V_per_m2": 0.128, "asymmetry": 0.0, "Vzz_axis": "along c", "isotope": "79Br", "quadrupole_coupling_size_MHz": 0.959, "highest_NQR_line_MHz": 0.479}, "Br2": {"Vzz_1e21_V_per_m2": 1.32, "asymmetry": 0.09, "Vzz_axis": "at 20° to its shortest bond (to Na)", "isotope": "79Br", "quadrupole_coupling_size_MHz": 9.85, "highest_NQR_line_MHz": 4.93}}}, "ground_state": {"method": "r²SCAN+rVV10", "program": "dft", "energy_above_hull_meV_per_atom": 32, "magnetic_order": "none"}, "notes_on_the_results": {"notes": ["By Löwdin's projections, Br1's p orbital along the axis of Vzz holds 1.86 electrons, and the two across it 1.86 each on average; Br2's p orbital along the axis of Vzz holds 1.90 electrons, and the two across it 1.87 each on average. These counts move charge from anions to cations, so they compare only between sites with like neighbours, and to about 0.03 electron. In our tests an imbalance of under 0.2 electron followed the gradient poorly.", "Where the asymmetry is near 1, Vzz's sign and axis say little."]}, "run_times": {"this_property": ["r²SCAN+rVV10 single point with electric field gradients (16 atoms, 4×4×4 k-mesh): 34 s on 4 vCPUs (Intel Xeon).", "r²SCAN+rVV10 single point (16 atoms, 4×4×4 k-mesh): 51 s on 4 vCPUs (Intel Xeon).", "Together these used 5.7 vCPU-minutes."]}}